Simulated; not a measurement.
{"material": "ZnS with Mg on 50% of the cation sites, stress-free", "series": ["Wurtzites with 24 Mg on cation sites, in a cell of 48 formula units, stress-free: the host changes", "ZnS with n Mg on cation sites, in a cell of 48 formula units, stress-free: the number n changes", "ZnS with 24 X on cation sites, in a cell of 48 formula units, stress-free: the element X changes"], "method": "Plane-wave PAW DFT in our DFT code, with static nuclei, in a neutral periodic cell of 48 formula units, Zn24Mg24S48. Structures were searched with the learned potential PET-MAD, which also proposed the steps, and relaxed on r²SCAN+rVV10's forces at the k-point (¼, ¼, ¼). Values in r²SCAN, PBEsol and LDA are each relaxed again in that functional, on its own lattice, and HSE06's are single points on the r²SCAN+rVV10 structures. Energies, gaps and charges are taken on four k-points that include Γ, after a search for lower electronic states, which also tries spin in the main method, and in the others if the gap is narrow. A gap is between the last filled and the first empty level there, a defect's included. The smooth cutoff is centred at 570 eV, or 510 eV in HSE06. The cell's size and c/a are free, and it keeps its hexagonal shape. The cations are in one fixed quasi-random arrangement. Coordinations are Hoppe's effective ones, with their weighted bond lengths. The dopants' and vacancies' sites aren't searched again in the reversed state, so it can differ in energy. Uniform reversal is a climbing elastic band on which the columns of atoms along c are held in step. The atoms are otherwise free. A barrier is its top over the starting state. That top wasn't tested for a second unstable direction, so a lower way may lie beside it. The polarisation is half the charge that a reversal moves along c, by Berry phases. Those phases, and the images' and the reversed state's energies, are at (¼, ¼, ¼). The steepest slope is the field along c at which the band's own path would run downhill throughout. Nothing is relaxed in a field, so it only estimates the intrinsic coercive field. Real films switch by nuclei and moving walls, at lower fields. The free path holds no atoms, and its barrier depends on the cell's size. It was searched with PET-MAD, on which its way between the saddles rests. The other methods have only the saddle that is highest in the main one.", "known_errors": ["The checks against measurements give mean differences, for r²SCAN+rVV10 unless another method is named. Our marks were set beforehand. A value's is in brackets, and changes between compositions or stresses have to be within 50% of their size, with 80% going the right way.", "The polarisation, against the remanent one of AlScN, AlBN, AlYN, AlGdN, GaScN and ZnMgO films: 7% off on 15 values (mark 10%); the changes are 37% off; 6 of 6 go the right way. This met our marks.", "The steepest slope of a uniform reversal's energy against its polarisation, in stress-free cells, against alloy films' coercive fields: 4.0 times as large on 9 values (mark 50%). This missed our marks. In clamped AlScN it's 6 times. Films switch by nuclei and moving walls.", "That slope's relative changes, against those of coercive fields: the changes are 39% off; 12 of 14 go the right way. This met our marks.", "Barriers have no measured values. Other dopants weren't checked, nor the effects of vacancies.", "VASP's r²SCAN+rVV10 differs by 1% on 6 barriers (of 228 meV per formula unit on average).", "In undoped crystals, on 24 barriers (of 409 meV per formula unit on average), the differences from the RPA are 3% for r²SCAN+rVV10, 4% for r²SCAN, 8% for PBEsol, 4% for LDA and 2% for HSE06.", "The free path is searched twice, the second time harder, and the lower sound one is kept. ", "Our DFT code warns that the Berry phases' mesh is coarse, but 2×2×4 k-points changed 7 polarisations by 0.2% at most.", "Another quasi-random arrangement of the dopants changed 12 uniform barriers by 4% on average, and 19 meV per formula unit at most."], "starting_state": {"r²SCAN+rVV10": {"a_A": 3.902, "c_A": 6.341, "c_over_a": 1.625, "mean_u": 0.3768, "least_and_most_buckling_of_a_column_A": [0.73, 0.84], "volume_per_cation_site_A3": 41.81, "by_element": {"Zn": {"coordination": 4.0, "bond_A": 2.343, "bader_charge_e": 0.98}, "Mg": {"coordination": 4.0, "bond_A": 2.431, "bader_charge_e": 1.68}, "S": {"coordination": 4.0, "bond_A": 2.383, "bader_charge_e": -1.33}}}, "gap_eV": {"r²SCAN+rVV10": 3.34, "HSE06": 3.96}}, "uniform_reversal": {"by the layered hexagonal structure": {"motion": "Each buckled layer flattens, and buckles the other way.", "barrier_meV_per_formula_unit": {"r²SCAN+rVV10": 202.6, "r²SCAN": 211.8, "PBEsol": 180.2, "LDA": 188.7, "HSE06": 205.1}, "polarisation_uC_per_cm2": {"r²SCAN+rVV10": 59.5, "r²SCAN": 59.1, "PBEsol": 59.5, "LDA": 60.9}, "steepest_slope_as_a_field_there_and_back_MV_per_cm": {"r²SCAN+rVV10": [26.1, 26.0], "r²SCAN": [27.2, 27.1], "PBEsol": [23.4, 23.3], "LDA": [24.8, 24.7]}, "reversed_state's_energy_meV_per_formula_unit": {"r²SCAN+rVV10": 0.1, "r²SCAN": 0.1, "PBEsol": 0.1, "LDA": 0.1}, "r²SCAN+rVV10": {"anions'_mean_travel_against_the_cations_A": 1.562, "effective_charge_of_an_anion_over_that_travel_e": -1.99, "images": {"charge_switched_uC_per_cm2": [0.0, 2.3, 5.5, 10.0, 16.3, 24.9, 35.1, 47.1, 59.8, 77.4, 92.5, 102.4, 108.9, 113.5, 116.7, 119.0], "energy_meV_per_formula_unit": [0.0, 7.4, 28.0, 58.5, 95.6, 134.1, 167.9, 193.5, 202.9, 183.8, 140.1, 96.6, 58.9, 28.2, 7.5, 0.1], "largest_force_left_eV_per_A": 0.03}}, "top": {"r²SCAN+rVV10": {"a_A": 4.116, "c_A": 5.477, "c_over_a": 1.331, "mean_u": 0.5004, "least_and_most_buckling_of_a_column_A": [0.0, 0.0], "volume_per_cation_site_A3": 40.18, "by_element": {"Zn": {"coordination": 3.7, "bond_A": 2.361, "bader_charge_e": 1.01}, "Mg": {"coordination": 4.6, "bond_A": 2.499, "bader_charge_e": 1.69}, "S": {"coordination": 4.1, "bond_A": 2.429, "bader_charge_e": -1.35}}}, "gap_eV": {"r²SCAN+rVV10": 2.29, "HSE06": 2.92}}}}, "lowest_free_path_found": {"search": "PET-MAD relaxed 10 paths, towards 1 reversed state. The one that was kept, by its r²SCAN+rVV10 top, began as the route by the layered hexagonal structure, taken by single columns. It has 23 high summits in PET-MAD, of which r²SCAN+rVV10 refined 1.", "barrier_meV_per_formula_unit": {"r²SCAN+rVV10": 67.9, "r²SCAN": 63.3, "PBEsol": 62.0, "LDA": 67.9, "HSE06": 59.0}, "r²SCAN+rVV10": {"barrier_eV_per_cell": 3.26, "barrier_over_the_lowest_uniform_one": 0.34, "columns_at_the_top": {"under a fifth of the way": 13, "on their way": 1, "over four fifths of the way": 10}}, "top": {"r²SCAN+rVV10": {"a_A": 3.935, "c_A": 6.353, "c_over_a": 1.615, "mean_u": 0.4822, "least_and_most_buckling_of_a_column_A": [-0.84, 0.83], "volume_per_cation_site_A3": 42.59, "by_element": {"Zn": {"coordination": 3.9, "bond_A": 2.339, "bader_charge_e": 0.98}, "Mg": {"coordination": 4.0, "bond_A": 2.431, "bader_charge_e": 1.68}, "S": {"coordination": 3.9, "bond_A": 2.381, "bader_charge_e": -1.33}}}, "gap_eV": {"r²SCAN+rVV10": 3.07, "HSE06": 3.7}}}, "changes": {"from": "ZnS, stress-free", "the barrier to uniform reversal by the layered hexagonal structure, in meV per formula unit": {"r²SCAN+rVV10": -147.1, "r²SCAN": -137.1, "PBEsol": -161.0, "LDA": -172.9, "HSE06": -130.0, "methods_agree_on_the_sign": "yes"}, "the barrier on the lowest free path found, in meV per formula unit": {"r²SCAN+rVV10": -19.9, "r²SCAN": -17.6, "PBEsol": -18.9, "LDA": -22.2, "HSE06": -14.7, "methods_agree_on_the_sign": "yes"}, "the polarisation that reverses by the layered hexagonal structure, in μC/cm²": {"r²SCAN+rVV10": -4.7, "r²SCAN": -4.4, "PBEsol": -4.9, "LDA": -5.2, "methods_agree_on_the_sign": "yes"}}, "r²SCAN+rVV10_structure_at_the_top_by_the_layered_hexagonal_structure": {"cell_A": [[12.348, 0.0, 0.0], [0.0, 14.259, 0.0], [0.0, 0.0, 10.955]], "fractional_positions": {"Zn": "0.9987 0.0068 0.9674; 0.1624 0.2463 0.9721; 0.9949 0.0022 0.4701; 0.1627 0.2510 0.4665; 0.9938 0.1754 0.7158; 0.1575 0.4143 0.7189; 0.9995 0.6690 0.2101; 0.9928 0.4991 0.4637; 0.9960 0.6608 0.7271; 0.3370 0.1679 0.2187; 0.4968 0.4123 0.2180; 0.5056 0.2493 0.4752; 0.5040 0.9201 0.2170; 0.5064 0.9174 0.7209; 0.8344 0.2506 0.9832; 0.6729 0.0006 0.4707; 0.8326 0.2495 0.4556; 0.6730 0.1676 0.7237; 0.8330 0.4162 0.7196; 0.6667 0.4974 0.9730; 0.8336 0.9122 0.2152; 0.6701 0.4972 0.4660; 0.8341 0.7474 0.4701; 0.6727 0.6650 0.7196", "Mg": "0.0004 0.1633 0.2229; 0.1650 0.4131 0.2191; 0.9968 0.4949 0.9735; 0.1640 0.7539 0.9673; 0.1654 0.9201 0.2216; 0.1599 0.7499 0.4702; 0.1632 0.9207 0.7163; 0.3339 0.0031 0.9644; 0.5026 0.2518 0.9643; 0.3379 0.0065 0.4729; 0.3325 0.1690 0.7193; 0.5047 0.4163 0.7200; 0.3306 0.4967 0.9677; 0.5028 0.7487 0.9701; 0.3337 0.6664 0.2212; 0.3314 0.4945 0.4706; 0.5067 0.7524 0.4684; 0.3319 0.6659 0.7170; 0.6723 0.0006 0.9675; 0.6665 0.1641 0.2166; 0.8287 0.4195 0.2192; 0.8355 0.7486 0.9678; 0.6667 0.6660 0.2188; 0.8358 0.9185 0.7216", "S": "0.9901 0.9949 0.2222; 0.1747 0.2414 0.2259; 0.9972 0.1669 0.4632; 0.1540 0.4155 0.4591; 0.0001 0.0145 0.7158; 0.1559 0.2542 0.7133; 0.9980 0.1692 0.9760; 0.1648 0.4066 0.9794; 0.9973 0.5078 0.2123; 0.1618 0.7489 0.2213; 0.9915 0.6606 0.4730; 0.1619 0.9231 0.4673; 0.9971 0.4961 0.7254; 0.1572 0.7492 0.7166; 0.0023 0.6634 0.9647; 0.1604 0.9242 0.9709; 0.3419 0.0055 0.2210; 0.4944 0.2517 0.2131; 0.3356 0.1783 0.4810; 0.5072 0.4118 0.4802; 0.3402 0.9951 0.7168; 0.5114 0.2450 0.7268; 0.3261 0.1719 0.9574; 0.5047 0.4216 0.9581; 0.3390 0.4961 0.2217; 0.4985 0.7583 0.2207; 0.3344 0.6668 0.4721; 0.5104 0.9226 0.4715; 0.3218 0.4929 0.7171; 0.5109 0.7502 0.7182; 0.3318 0.6666 0.9665; 0.5014 0.9173 0.9669; 0.6716 0.9914 0.2143; 0.8345 0.2513 0.2234; 0.6676 0.1648 0.4608; 0.8334 0.4144 0.4655; 0.6650 0.0063 0.7243; 0.8310 0.2531 0.7159; 0.6747 0.1695 0.9798; 0.8249 0.4119 0.9738; 0.6540 0.4948 0.2250; 0.8394 0.7524 0.2140; 0.6747 0.6624 0.4593; 0.8334 0.9133 0.4792; 0.6761 0.5045 0.7145; 0.8334 0.7445 0.7243; 0.6684 0.6584 0.9795; 0.8436 0.9189 0.9580"}}, "run_times": ["one route's r²SCAN+rVV10 relaxations and elastic bands in our DFT code, with starts and steps from PET-MAD (96 atoms): 966 s on 8 vCPUs (AMD EPYC 9755).", "a search for paths with PET-MAD, and its r²SCAN+rVV10 saddles in our DFT code, 2 runs (96 atoms): 2,499 to 5,325 s each on 16 vCPUs (AMD EPYC 9755).", "r²SCAN+rVV10 single points in our DFT code, with a search for lower electronic states and Bader charges (96 atoms): 1,170 s on 8 vCPUs (AMD EPYC 9755).", "the phases, bands and saddle relaxed again in r²SCAN, in our DFT code, with steps from PET-MAD (96 atoms): 1,026 s on 8 vCPUs (AMD EPYC 9755).", "r²SCAN single points in our DFT code, with a search for lower electronic states (96 atoms): 373 s on 8 vCPUs (AMD EPYC 9755).", "the phases, bands and saddle relaxed again in PBEsol, in our DFT code, with steps from PET-MAD (96 atoms): 847 s on 8 vCPUs (AMD EPYC 9755).", "PBEsol single points in our DFT code, with a search for lower electronic states (96 atoms): 217 s on 8 vCPUs (AMD EPYC 9755).", "the phases, bands and saddle relaxed again in LDA, in our DFT code, with steps from PET-MAD (96 atoms): 703 s on 8 vCPUs (AMD EPYC 9755).", "LDA single points in our DFT code, with a search for lower electronic states (96 atoms): 262 s on 8 vCPUs (AMD EPYC 9755).", "HSE06 single points in our DFT code, with a search for lower electronic states (96 atoms): 73 s on one H100.", "r²SCAN+rVV10 single points in our DFT code, with a search for lower electronic states and Berry phases (96 atoms): 367 s on 8 vCPUs (AMD EPYC 9755).", "r²SCAN single points in our DFT code, with a search for lower electronic states and Berry phases (96 atoms): 394 s on 8 vCPUs (AMD EPYC 9755).", "PBEsol single points in our DFT code, with a search for lower electronic states and Berry phases (96 atoms): 360 s on 8 vCPUs (AMD EPYC 9755).", "LDA single points in our DFT code, with a search for lower electronic states and Berry phases (96 atoms): 290 s on 8 vCPUs (AMD EPYC 9755)."]}